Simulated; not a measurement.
{"formula": "LaPdCuAs2", "space_group": "I-4m2", "property": "orbital make-up of the electronic states", "method": {"name": "r²SCAN, with Löwdin's projections of the states", "program": "our DFT code", "known_error": "In our tests on 61 crystals, our DFT code and VASP agreed within 0.05 eV on a centre and 1 point on a share nine times in ten, but another choice of orbitals often changes a share by 10 to 60% of itself, and typically moves a centre by 0.1 eV, or by 0.3 for an early metal's d and 0.7 for a metal's p."}, "notes": ["Our DFT code projects the states on free atoms' orbitals, made orthogonal by Löwdin's method, and our own script averages over energy, so counts and shares are approximate.", "A shell's centre is the mean energy of the middle 80% of its filled states, over all its element's atoms, and its marks are the means around their 10% and 90% points. Its count includes its share of the bonds, so a formally empty shell has one too.", "Energies are from the Fermi level, and states are counted down to −12 eV, or −17 for La 5d, As 4s and As 4p. A shell may have gaps between its marks, so its centre is a mean and needn't be a level. Weight in a distant band can pull a mark far out, and the centre too.", "Densities of states are of both spins, and are converged to about 5%, except beside narrow peaks and in dips. Those at the Fermi level are averaged over about 0.1 eV, so beside a steep edge they take in its tail.", "The rest of the states lies in shells that aren't named, such as most elements' outer s, or in no orbital, as between the atoms. Most metals' empty p shells aren't projected on, so their neighbours' counts and shares take in part of that weight.", "The d shell of La is wide enough to take in part of the neighbours' states, so its weight in the filled states and at the Fermi level can be too high.", "The f shell of La is empty in the free atom, so its count is mixed in from other states, and its weight in the filled states and at the Fermi level depends much on the projection."], "structure": {"cell": {"a": 4.165, "c": 11.073}, "sites": [["La", "2a", 0, 0, 0], ["Pd", "2c", 0, 0.5, 0.25], ["Cu", "2d", 0, 0.5, 0.75], ["As", "4e", 0, 0, 0.376]], "relaxed_in": "r²SCAN", "starting_structure": "a calculated one from the Alexandria database"}, "values": {"filled_shells": {"La 5d": {"electrons_per_atom": 2.1, "centre_eV": null, "lower_mark_eV": null, "upper_mark_eV": -0.6}, "La 4f": {"electrons_per_atom": 0.2, "centre_eV": -1.85, "lower_mark_eV": -5.3, "upper_mark_eV": -0.2}, "Pd 4d": {"electrons_per_atom": 9.2, "centre_eV": -3.6, "lower_mark_eV": -5.3, "upper_mark_eV": -1.5}, "Cu 3d": {"electrons_per_atom": 9.7, "centre_eV": -3.26, "lower_mark_eV": -4.4, "upper_mark_eV": -2.0}, "As 4s": {"electrons_per_atom": 1.6, "centre_eV": -11.61, "lower_mark_eV": -12.7, "upper_mark_eV": -5.7}, "As 4p": {"electrons_per_atom": 3.7, "centre_eV": -3.93, "lower_mark_eV": -6.0, "upper_mark_eV": -0.9}}, "states_at_the_fermi_level_per_eV_per_atom": 0.48, "mean_states_per_eV_per_atom_in_ranges_from_the_fermi_level": {"−1.5 to 0 eV": 0.5, "−0.3 to 0 eV": 0.39, "0 to 0.3 eV": 0.48, "0 to 1.5 eV": 0.36}, "shares_at_the_fermi_level_percent": {"As 4p": 39, "La 5d": 23, "Pd 4d": 14, "La 4f": 6, "Cu 3d": 5, "As 4s": 5, "the rest": 8}, "states_at_the_fermi_level_per_eV_per_atom_of_its_element": {"La 5d": 0.57, "La 4f": 0.14, "Pd 4d": 0.34, "Cu 3d": 0.12, "As 4s": 0.056, "As 4p": 0.47}}, "ground_state": {"method": "r²SCAN", "program": "our DFT code", "energy_above_hull_meV_per_atom": 58, "magnetic_order": "none"}, "notes_on_the_results": {"notes": ["Part of La 5d lies far down, among the s bands, which pull its lower mark down to −9.3 eV, and can pull its centre too, which comes out at −3.01 eV, so neither is given as a value.", "Within 1.5 eV of the Fermi level the density of states, per eV and atom and averaged over about 0.1 eV, is highest (1.06) at the lower end of that range. Within 1.5 eV of the Fermi level it is lowest (0.27) at +0.85 eV."]}, "run_times": {"this_property": ["Our DFT code, r²SCAN single point with density of states (5 atoms, 9×9×9 k-mesh, 17×17×17 k-mesh for the density of states): 72 s on 4 vCPUs (AMD EPYC)."]}}